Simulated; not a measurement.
{"formula": "C3H8CuN2O4", "space_group": "P2_1/c", "property": "Bader charges", "method": {"name": "r²SCAN+rVV10, with Bader's analysis of the density", "program": "our DFT code", "known_error": "In our tests on over 100 crystals, our DFT code's and VASP's mean charges of an element differed by 0.01 e in the median, and by about 0.3 e at most, in perchlorates, where our DFT code's match a calculation with all the electrons."}, "notes": ["Sites are numbered by element in the order of the structure's list, and are given only where an element's atoms differ by 0.05 e or more.", "A Bader charge is not an oxidation state: in a salt it's usually smaller, and in an alloy it also counts how the atoms share the space.", "Our own script averages the atoms' charges, and gives any maximum of the density on a bond between two like atoms of a non-metal or metalloid to those atoms.", "The remaining notes are on the crystal's structure and ground state.", "Without a U, the gap in r²SCAN+rVV10 of a compound with moments on an open d shell can be several times too narrow.", "r²SCAN+rVV10 can choose the wrong magnetic order, or give one to a crystal that really has none."], "structure": {"cell": {"a": 8.67, "b": 7.92, "c": 9.18, "beta": 105.26}, "sites": [["N", "4e", 0.1702, 0.1148, 0.1694], ["N", "4e", 0.2052, 0.6176, 0.3254], ["H", "4e", 0.1791, 0.7425, 0.3306], ["H", "4e", 0.1964, 0.5638, 0.4241], ["H", "4e", 0.332, 0.0938, 0.5585], ["H", "4e", 0.3365, 0.5706, 0.9295], ["H", "4e", 0.349, 0.7175, 0.639], ["H", "4e", 0.3995, 0.0384, 0.8312], ["H", "4e", 0.4533, 0.6655, 0.4042], ["H", "4e", 0.4828, 0.1494, 0.334], ["Cu", "4e", 0.0309, 0.5238, 0.1646], ["C", "4e", 0.2999, 0.5391, 0.0323], ["C", "4e", 0.3705, 0.5956, 0.3137], ["C", "4e", 0.3897, 0.6516, 0.1613], ["O", "4e", 0.0955, 0.522, 0.6862], ["O", "4e", 0.1329, 0.5621, 0.0042], ["O", "4e", 0.1556, 0.2404, 0.2464], ["O", "4e", 0.2534, 0.1147, 0.0795]], "relaxed_in": "r²SCAN+rVV10", "starting_structure": "a measured one from the Crystallography Open Database"}, "values": {"mean_charges_e": {"N": -0.12, "H": 0.13, "Cu": 1.18, "C": 0.29, "O": -0.7}, "charges_of_unlike_sites_e": {"N1": 0.88, "N2": -1.13, "H1": 0.43, "H2": 0.45, "H3": 0.04, "H4": -0.01, "H5": 0.02, "H6": 0.04, "H7": 0.03, "H8": 0.02, "C1": 0.53, "C2": 0.34, "C3": 0.01, "O1": -0.6, "O2": -1.14, "O3": -0.56, "O4": -0.52}, "mean_basin_volumes_Å3": {"N": 8.7, "H": 5.5, "Cu": 10.9, "C": 7.6, "O": 14.2}}, "ground_state": {"method": "r²SCAN+rVV10", "program": "our DFT code", "energy_above_hull_meV_per_atom": 406, "magnetic_order": "antiferromagnetic"}, "run_times": {"this_property": ["Our DFT code, r²SCAN+rVV10 single point with Bader charges (72 atoms, 72 k-points, spin-polarised): 4.8 min on 16 vCPUs (Intel Xeon)."]}}